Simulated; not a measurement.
{"formula": "Sr2Zn7In", "space_group": "P-4m2", "property": "plasma frequency and Fermi velocity", "method": {"name": "r²SCAN", "program": "The DFT code and BoltzTraP2 26.3.1", "known_error": "In our tests on 28 metals, its plasma frequencies missed the measured ones by 13% in the median and were mostly too high, most of all in the magnets Fe and FeSn, at 1.7 and 2.6 times the measured."}, "notes": ["BoltzTraP2 interpolated the bands from 1632 irreducible k-points. The sums over the Fermi surface are at 300 K, without spin–orbit coupling. The plasma frequency is Drude's, unscreened. All electrons are taken to have one mean free path λ, which isn't calculated. Correlations that make electrons heavier are left out."], "structure": {"cell": {"a": 4.368, "c": 10.951}, "sites": [["Sr", "2g", 0, 0.5, 0.241], ["Zn", "1a", 0, 0, 0], ["Zn", "1b", 0.5, 0.5, 0], ["Zn", "1c", 0.5, 0.5, 0.5], ["Zn", "2g", 0, 0.5, 0.645], ["Zn", "2g", 0, 0.5, 0.878], ["In", "1d", 0, 0, 0.5]], "relaxed_in": "r²SCAN", "starting_structure": "a calculated one from the Alexandria database"}, "values": {"plasma_frequency_eV": 5.63, "rms_fermi_velocity_1e5_m_per_s": 7.51, "resistivity_times_mean_free_path_1e-16_ohm_m2": 12.2, "lowest_plasma_frequency_eV": 4.79, "highest_plasma_frequency_eV": 6.01, "resistivity_times_mean_free_path_along_best_axis_1e-16_ohm_m2": 10.4, "resistivity_times_mean_free_path_along_worst_axis_1e-16_ohm_m2": 18.5}, "ground_state": {"method": "r²SCAN", "program": "dft", "energy_above_hull_meV_per_atom": 43, "magnetic_order": "none"}, "notes_on_the_results": {"notes": ["The plasma frequency is 6.01 eV in the ab plane and 4.79 along c, with a root mean square of 5.63. On their own k-mesh, these sums have 0.45 states per eV and atom at the Fermi level.", "The resistivity times λ is 10.4 × 10⁻¹⁶ Ω m² in the ab plane and 18.5 along c, with a harmonic mean of 12.2."]}, "run_times": {"this_property": ["r²SCAN single point with band energies (10 atoms, 256 k-points, bands at 50 k-points): 43 s on 4 vCPUs (Intel Xeon).", "r²SCAN single point with band energies, 9 runs (10 atoms, 256 k-points): from 16 s (bands at 105 k-points) to 37 s (bands at 816 k-points) on 16 vCPUs (AMD EPYC), summing to 4.2 min.", "BoltzTraP2, band interpolation and Boltzmann transport, 5 runs (10 atoms, 7 bands): from 8 s (50 irreducible k-points) to 31 s (1,632 irreducible k-points) on 4 vCPUs (AMD EPYC), summing to 69 s.", "Together these used 74 vCPU-minutes."]}}